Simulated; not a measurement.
{"series": "Mo(cyclo[CCHCHCHCH])(CO)2(NO)*, on the clean faces of conductors", "what_changes": "the face", "about": "These values are gathered from the members' own records, and the series may have further members that aren't given here. A pair of members is compared in the methods that have both. The methods disagree on it if two put it in opposite orders, each by more than any stated margin, and it's otherwise too close to tell if one is within that margin. Signs are counted likewise. A percentage is null where the mean size is within the margin. Agreement between methods doesn't show that they're right.", "quantities": [{"quantity": "the energy of Mo(solid) + 7 CH4(g) + 3 H2O(g) + NH3(g) → Mo(cyclo[CCHCHCHCH])(CO)2(NO)* + 16.5 H2(g), in eV", "methods_and_checks": ["Plane-wave PAW DFT. rev-vdW-DF2 made the structures and vibrations, from starts that learned potentials proposed, and r²SCAN+rVV10, optB88-vdW and RPBE are single points on those structures. optB88-vdW is close kin to rev-vdW-DF2, so their agreement shows little, and RPBE has no dispersion, so it binds large fragments too weakly. A star marks what is adsorbed. Each fragment is alone in its cell on a clean face, where a film that grows is crowded and rough. Energies are electronic, with no zero-point energy unless they say so. Against 9 binding energies of H, O and small molecules on Ru, Rh and Ir, derived from measurements, the mean absolute error was 0.33 eV (29% of the mean size) in rev-vdW-DF2, 0.49 (43%) in r²SCAN+rVV10, 0.33 (29%) in optB88-vdW and 0.29 (25%) in RPBE. In rev-vdW-DF2, all of them were too strong. RPBE's error is mostly that of NH₃ and two alkanes, which it binds too weakly or not at all. In rev-vdW-DF2, 7 differences between them of over 0.2 eV (0.61 on average) were 25% off, and 100% had the right sign. So rev-vdW-DF2 missed our pass mark (0.2 eV and 25%, with differences under 50% off and 85% right in sign). Trends between faces are barely tested. No measured case had a halogen, a precursor or a large ligand, or was on Mo or a compound. In all 26 whole reactions that were checked against tabulated enthalpies (of metal halides, carbonyls and RuO₄), all four methods put the way from the gaseous precursor to the film too far uphill, by a mean 1.6 to 1.9 eV a molecule (47% to 57% of the mean size). Their spread doesn't show this error, and how it's shared among the steps is unknown."], "members": [{"member": "Mo(110)", "note": "It has a ligand that touches its Mo only by another atom than the usual N, which is 3.19 Å away. It has a ring that lies on the slab, and holds its Mo by only one carbon, so it's well on the way to splitting. In DFT 2 of its 5 starts didn't stay whole, and the lowest of those became Mo(cyclo[CCHCHCHCH])N(CO)2* + O*, so this minimum may be a high and short-lived one, whose energy is no guide to how strongly the face binds it.", "rev-vdW-DF2": 6.1, "r²SCAN+rVV10": 7.12, "optB88-vdW": 6.03, "RPBE": 9.96}, {"member": "Mo(111)", "rev-vdW-DF2": 7.16, "r²SCAN+rVV10": 8.28, "optB88-vdW": 7.0, "RPBE": 10.58}, {"member": "Mo(321)", "note": "It has a ring that lies on the slab, and holds its Mo by only one carbon, so it's well on the way to splitting.", "rev-vdW-DF2": 5.68, "r²SCAN+rVV10": 6.57, "optB88-vdW": 5.72, "RPBE": 9.51}], "agreement": {"margin": 0.05, "all methods but RPBE": {"on_each_member's_sign": {"agree": 3, "disagree": 0}, "on_each_pair's_order": {"agree": 3, "disagree": 0}}, "all methods": {"on_each_member's_sign": {"agree": 3, "disagree": 0}, "on_each_pair's_order": {"agree": 3, "disagree": 0}}, "r²SCAN+rVV10 against rev-vdW-DF2": {"on_each_member's_sign": {"agree": 3, "disagree": 0}, "on_each_pair's_order": {"agree": 3, "disagree": 0}, "mean_difference": 1.01, "mean_absolute_difference_as_percent_of_the_mean_size": 16.0, "mean_absolute_difference_in_changes_between_members_as_percent_of_their_mean_size": 15.5}, "optB88-vdW against rev-vdW-DF2": {"on_each_member's_sign": {"agree": 3, "disagree": 0}, "on_each_pair's_order": {"agree": 3, "disagree": 0}, "mean_difference": -0.0633, "mean_absolute_difference_as_percent_of_the_mean_size": 1.4, "mean_absolute_difference_in_changes_between_members_as_percent_of_their_mean_size": 13.5}, "RPBE against rev-vdW-DF2": {"on_each_member's_sign": {"agree": 3, "disagree": 0}, "on_each_pair's_order": {"agree": 3, "disagree": 0}, "mean_difference": 3.7, "mean_absolute_difference_as_percent_of_the_mean_size": 58.7, "mean_absolute_difference_in_changes_between_members_as_percent_of_their_mean_size": 29.7}}}]}